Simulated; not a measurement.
{"formula": "Zn2Ge3O8", "space_group": "C2/m", "property": "pair of antisites", "of": {"defect": "Ge and Zn on each other's sites", "charge": 0}, "method": {"name": "r²SCAN supercell, relaxed in a fixed cell", "program": "dft", "known_error": "It wasn't checked against measurement; in our tests larger cells changed it by up to 0.52 eV, and may change it by more where the two atoms aren't neighbours or leave their sites."}, "notes": ["Two nearby atoms of unlike elements, from among Ge and Zn, were exchanged in a supercell of 104 atoms that repeats every 11.4 Å, and all atoms were relaxed in the fixed cell.", "Only the neutral defect was calculated, though in a crystal with a gap a charged one may cost less.", "An element's sites are numbered in the order in which the structure lists them.", "The remaining notes are on the crystal's structure and ground state.", "The gap in r²SCAN is typically 20 to 30% too narrow, by our tests."], "caution": "The crystal's structure or ground state is in some doubt; see the notes after the results.", "structure": {"cell": {"a": 9.794, "b": 5.693, "c": 4.926, "beta": 101.47}, "sites": [["Zn", "4i", 0.2929, 0, 0.9027], ["Ge", "2a", 0, 0, 0], ["Ge", "4h", 0, 0.2578, 0.5], ["O", "4i", 0.0993, 0, 0.3664], ["O", "4i", 0.3944, 0, 0.6006], ["O", "8j", 0.1137, 0.2261, 0.8645]], "relaxed_in": "r²SCAN", "starting_structure": "a calculated one from the Alexandria database"}, "values": {"energy_to_exchange_two_nearby_atoms_eV": 1.58}, "ground_state": {"method": "r²SCAN", "program": "dft", "energy_above_hull_meV_per_atom": 34, "magnetic_order": "none"}, "notes_on_the_results": {"notes": ["The cheapest pair is Ge1–Zn (3.00 Å), whose exchange takes 1.58 eV.", "The mean distance to the atoms that were nearest to each site goes from 1.90 to 2.09 Å with Zn on Ge1's site (6 O, which end at 1.93 to 2.28 Å) and from 2.07 to 1.88 Å with Ge on Zn's site (5 O). The distances that shorten by 0.4 Å or more, to under 3.6 Å, are 2 O–O from 3.51 to 3.02 Å.", "The crystal's gap in r²SCAN is 2.91 eV, and the swap leaves 2.0 electrons in it, about 0.4 eV above the valence band. Further filled levels lie up to about 0.2 eV above the valence band.", "A learned potential (PET-OMat) gave DFT its first guesses, and found no other low minimum by pushing the atoms around this pair, leaving aside any in which it goes back. Also relaxed: Ge2–Zn (3.40 Å), 0.33 eV higher; Ge2–Zn (3.47 Å), 0.46 eV higher; Ge2–Zn (3.51 Å), 0.63 eV higher.", "The remaining notes are on the crystal's structure and ground state.", "Another structure of this formula, one from the Materials Project in space group P4_332, lies 28 meV per atom below the crystal."]}, "run_times": {"this_property": ["The learned potential PET-OMat, relaxations of a supercell with an antisite pair (104 atoms, 4 defect positions): 65 s on 16 vCPUs (AMD EPYC).", "r²SCAN relaxation in a fixed cell, 5 runs (104 atoms, 9 k-points): from 39 s (5 steps) to 88 s (6 steps) on 16 vCPUs (AMD EPYC), summing to 4.7 min.", "r²SCAN single point, 9 runs (104 atoms): from 27 s (16 k-points) to 63 s (9 k-points, spin-polarised) on 16 vCPUs (AMD EPYC), summing to 7.6 min.", "r²SCAN single point, 2 runs (13 atoms): 14 s (72 k-points) and 21 s (128 k-points) on 4 vCPUs (AMD EPYC).", "Together these used 3.6 vCPU-hours.", "Its runs, timed or not, include those on the perfect crystal."]}}